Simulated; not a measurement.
{"material": "amorphous SiO₂/largely crystalline HfO₂ with an oxide layer of 75% La and 25% Hg", "family": "dipole layers between amorphous silica and largely crystalline hafnia", "design": {"dopant": "La", "codopant": "Hg", "share": 25}, "added_cations_1e14_per_cm2": {"Hg": 1.81, "La": 5.44}, "method": "Learned potentials made this structure. NEP89 quenched the two films, and PET-MAD relaxed them, and then, with every mass set to 25 u, melted the middle of the stack at 5000 K, held it at 3200 K for 4.5 ps, cooled it to 1400 K in 9 ps and then to 100 K, and relaxed it. r²SCAN at 500 eV (PAW, Γ point, dipole correction) then relaxed it for up to 12 steps, towards 0.12 eV/Å. Atoms tagged 0 stayed where the potentials put them, and those tagged 2 moved as one body. The undoped stacks' and crystalline oxides' values were calculated beforehand in the DFT code, with the same PAW files. A threshold shift is the vacuum step of a blank, which is the same stack with a layer of HfO₂, less this stack's.", "check_against_measurements": "This method missed its check: for six elements, differences between mean shifts were 0.32 V off, where 0.25 was allowed and predicting no change gives 0.44. That supports a large change's direction, and not its size. The other quantities are unchecked. No measured shift was compared for Hg.", "limits": "There is no silicon channel, gate metal or fixed charge, and the layer was put at the interface by hand. The potentials have no explicit long-range electrostatics. PET-MAD's energies favour large dipoles more than r²SCAN's do, so it probably exaggerates differences between layers. The slab's free faces can set its gap. The melt's height is fixed by an assumed volume for each oxide, which the added thickness mostly repeats.", "note": "This is one small glass. Its step scatters from glass to glass by 0.6 to 1.2 V, depending on the layer, so only the mean of many is a prediction. A state's shares are as the DFT code divides it among the atoms, and another division would give other shares.", "zero_of_the_shifts": "The blank only adds HfO₂ to HfO₂, which should shift nothing, yet its vacuum step lies 0.26 ± 0.05 V from that of the stack with no layer, for an unknown cause. So the zero of these shifts is unsure by about that much, and those from the blank were mostly more negative than the measured ones.", "threshold_shift_of_all_cells_V": {"mean": -0.756, "standard_error": 0.068, "cells": 102, "mean_from_the_stack_with_no_layer": -0.483}, "r2SCAN": {"vacuum_step_hafnia_less_silica_eV": -0.576, "slab_gap_eV": 3.664, "highest_filled_state_shares": {"O": 0.94, "Si": 0.0, "Hf": 0.04, "La": 0.02, "Hg": 0.0}, "lowest_empty_state_shares": {"O": 0.54, "Si": 0.02, "Hf": 0.05, "La": 0.12, "Hg": 0.27}, "threshold_shift_V": -0.852, "largest_force_left_eV_per_angstrom": 0.106, "dopants": {"Hg": {"effective_coordination_number": 2.14, "oxygen_bond_angstrom": 2.025, "share_of_its_oxygens_on_Si": 0.25, "share_of_its_oxygens_on_Hf": 0.25}, "La": {"effective_coordination_number": 4.86, "oxygen_bond_angstrom": 2.377, "share_of_its_oxygens_on_Si": 0.44, "share_of_its_oxygens_on_Hf": 0.48}}, "Si_O_Si_bridges": 43, "oxygens_on_one_Si": 10, "O_O_bonds": 0}, "structure_from_the_learned_potentials": {"cell_angstrom": [10.5, 10.5, 30.0], "elements": "O Si Si Si O O O Si O O O Si Si O Si O Si Si Si O Si O O Si O O O Si Si O O O O O Si O O Si O O Si O O O O Si O O Si O O O O Si O Si O O O Si Si O O Si O O O O O O O O O O O O O O O Hf O O O Hf O O O Hf O O Hf O Hf O O O O Hf O O O Hf O O Hf O O Hf Hf Hf O O O Hf O Hf O O O O O Hf Hf Hf Hf O O O Hf Hf O O Hf O O O Hf Hf Hf O Hf O O O O La O O La O La O O La O O La Hg Hg La O O O", "tags": "0011110000011011100100011010011000111010011111001101010011111000110111101221211111121212122121112112222112212112212122121212211112221222112122211111111111111111111", "positions_angstrom": [[3.377, 3.662, 6.137], [4.443, 4.417, 7.12], [6.932, 6.195, 9.343], [1.807, 0.126, 14.596], [8.12, 4.724, 12.027], [3.39, 5.767, 13.501], [4.053, 10.207, 8.585], [3.452, 9.07, 7.582], [10.32, 10.194, 5.95], [0.429, 7.787, 7.233], [9.6, 4.135, 7.448], [2.864, 9.181, 12.358], [4.088, 0.266, 10.067], [0.727, 4.237, 5.493], [4.295, 1.84, 14.318], [2.126, 10.455, 13.013], [0.342, 7.856, 11.561], [1.226, 7.245, 8.582], [0.24, 4.218, 8.567], [3.581, 3.234, 13.84], [5.361, 7.169, 7.065], [0.87, 9.965, 8.405], [9.397, 2.346, 5.459], [8.526, 6.285, 11.904], [0.692, 1.341, 10.286], [4.699, 8.564, 6.678], [6.613, 2.585, 11.513], [9.644, 3.925, 5.861], [10.428, 0.563, 9.08], [1.776, 7.949, 12.328], [9.014, 0.006, 9.536], [4.219, 6.012, 6.998], [7.773, 5.666, 8.092], [6.551, 6.678, 6.073], [10.359, 2.504, 14.004], [3.698, 1.816, 10.086], [10.095, 3.694, 9.964], [0.819, 9.331, 6.905], [4.872, 1.136, 12.992], [2.749, 7.837, 8.42], [1.814, 3.294, 6.339], [8.056, 6.84, 10.345], [3.134, 1.018, 15.1], [4.154, 8.682, 13.146], [5.805, 4.589, 13.086], [4.134, 4.502, 12.954], [6.019, 4.172, 6.728], [0.948, 5.666, 8.678], [6.124, 1.107, 11.974], [5.636, 0.273, 10.626], [9.992, 1.498, 7.827], [10.129, 6.425, 12.008], [1.41, 1.772, 5.929], [3.504, 3.412, 10.058], [2.364, 9.515, 6.454], [7.235, 5.285, 6.583], [5.547, 4.56, 17.338], [1.985, 3.658, 10.522], [0.617, 7.801, 9.964], [0.636, 2.84, 10.904], [6.611, 4.203, 11.684], [4.112, 3.984, 8.645], [5.928, 7.349, 8.593], [10.37, 1.303, 6.245], [6.275, 5.038, 10.277], [9.802, 9.006, 11.885], [1.483, 3.366, 7.937], [7.167, 0.068, 12.602], [3.201, 9.714, 10.869], [0.393, 2.848, 12.488], [4.222, 4.09, 11.354], [8.346, 4.826, 5.466], [0.465, 1.068, 14.568], [3.419, 5.408, 22.723], [10.418, 0.157, 22.72], [8.671, 1.627, 20.949], [6.918, 7.935, 22.533], [8.685, 2.153, 16.783], [5.376, 4.018, 20.367], [3.355, 8.266, 20.412], [5.192, 6.764, 20.853], [1.55, 1.976, 17.276], [1.683, 1.59, 20.739], [10.419, 3.934, 24.109], [1.66, 9.422, 20.611], [8.667, 2.64, 24.48], [0.086, 4.321, 18.782], [1.668, 1.27, 23.003], [1.739, 9.227, 15.355], [5.168, 7.892, 24.488], [3.419, 3.932, 24.106], [6.668, 1.506, 18.84], [5.17, 1.269, 23.003], [3.506, 6.907, 18.854], [1.709, 6.861, 20.798], [3.622, 1.753, 18.858], [3.417, 2.681, 22.519], [5.11, 5.541, 19.075], [0.19, 9.636, 18.599], [1.672, 5.08, 24.54], [3.418, 0.154, 22.717], [8.669, 6.526, 23.02], [1.668, 2.64, 24.474], [5.13, 1.54, 20.945], [8.833, 5.664, 18.934], [8.669, 10.337, 24.537], [10.419, 5.41, 22.727], [6.924, 8.062, 20.414], [10.418, 9.189, 24.115], [1.645, 0.468, 18.975], [3.374, 4.368, 18.924], [5.169, 2.639, 24.475], [10.411, 2.685, 22.522], [10.368, 3.129, 17.109], [5.169, 5.079, 24.538], [10.432, 8.34, 20.308], [10.41, 7.936, 22.534], [8.666, 7.894, 24.495], [8.461, 4.042, 20.093], [6.917, 2.683, 22.52], [10.461, 6.891, 18.848], [8.668, 1.273, 23.005], [6.978, 2.68, 20.44], [5.171, 6.521, 23.016], [6.92, 3.932, 24.108], [6.955, 6.587, 18.868], [5.146, 9.32, 20.745], [6.444, 9.31, 18.615], [5.066, 0.285, 19.346], [3.419, 9.188, 24.112], [6.921, 5.408, 22.725], [1.67, 10.335, 24.534], [10.365, 2.959, 20.435], [5.168, 10.335, 24.535], [1.666, 7.893, 24.487], [8.67, 5.081, 24.541], [3.4, 3.003, 20.455], [1.724, 5.627, 19.071], [6.919, 9.187, 24.114], [8.729, 4.866, 17.096], [1.669, 6.522, 23.017], [6.92, 0.155, 22.72], [3.416, 7.933, 22.532], [8.664, 6.78, 20.849], [8.732, 2.359, 13.951], [8.571, 0.106, 18.172], [0.259, 3.583, 15.138], [1.984, 5.361, 16.96], [2.485, 6.997, 15.227], [10.274, 1.736, 18.895], [6.181, 8.462, 14.084], [7.628, 7.243, 12.817], [5.37, 2.237, 15.438], [7.194, 3.767, 15.854], [4.757, 7.325, 15.624], [7.5, 9.467, 15.83], [3.396, 3.316, 16.831], [5.492, 8.269, 17.192], [8.234, 0.538, 14.813], [7.869, 9.264, 10.767], [1.649, 4.124, 20.645], [3.386, 9.723, 18.789], [8.581, 9.243, 20.2]]}, "structure_after_r2SCAN": {"cell_angstrom": [10.5, 10.5, 30.0], "elements": "O Si Si Si O O O Si O O O Si Si O Si O Si Si Si O Si O O Si O O O Si Si O O O O O Si O O Si O O Si O O O O Si O O Si O O O O Si O Si O O O Si Si O O Si O O O O O O O O O O O O O O O Hf O O O Hf O O O Hf O O Hf O Hf O O O O Hf O O O Hf O O Hf O O Hf Hf Hf O O O Hf O Hf O O O O O Hf Hf Hf Hf O O O Hf Hf O O Hf O O O Hf Hf Hf O Hf O O O O La O O La O La O O La O O La Hg Hg La O O O", "tags": "0011110000011011100100011010011000111010011111001101010011111000110111101221211111121212122121112112222112212112212122121212211112221222112122211111111111111111111", "positions_angstrom": [[3.377, 3.662, 6.137], [4.443, 4.417, 7.12], [6.958, 6.241, 9.337], [1.769, 0.45, 14.562], [8.175, 4.843, 12.017], [3.572, 6.074, 13.416], [4.053, 10.207, 8.585], [3.452, 9.07, 7.582], [10.32, 10.194, 5.95], [0.429, 7.787, 7.233], [9.6, 4.135, 7.448], [2.773, 9.438, 12.41], [4.062, 0.336, 10.047], [0.727, 4.237, 5.493], [4.287, 2.142, 14.338], [2.02, 10.755, 12.96], [0.336, 7.98, 11.556], [1.226, 7.245, 8.582], [0.24, 4.218, 8.567], [3.554, 3.536, 13.87], [5.361, 7.169, 7.065], [0.87, 9.965, 8.405], [9.397, 2.346, 5.459], [8.529, 6.415, 11.89], [0.642, 1.363, 10.299], [4.699, 8.564, 6.678], [6.671, 2.679, 11.458], [9.644, 3.925, 5.861], [10.428, 0.563, 9.08], [1.715, 8.176, 12.41], [8.998, -0.016, 9.464], [4.219, 6.012, 6.998], [7.773, 5.666, 8.092], [6.551, 6.678, 6.073], [10.3, 2.787, 14.006], [3.644, 1.872, 10.061], [10.051, 3.703, 9.94], [0.819, 9.331, 6.905], [4.857, 1.454, 12.989], [2.749, 7.837, 8.42], [1.814, 3.294, 6.339], [8.081, 6.93, 10.31], [3.124, 1.281, 15.059], [4.012, 8.998, 13.302], [5.837, 4.673, 13.035], [4.165, 4.717, 12.906], [6.019, 4.172, 6.728], [0.948, 5.666, 8.678], [6.086, 1.254, 11.972], [5.596, 0.393, 10.637], [9.992, 1.498, 7.827], [10.124, 6.572, 12.05], [1.41, 1.772, 5.929], [3.471, 3.472, 10.063], [2.364, 9.515, 6.454], [7.235, 5.285, 6.583], [5.617, 5.068, 17.317], [1.936, 3.691, 10.49], [0.683, 7.809, 9.987], [0.593, 2.876, 10.899], [6.686, 4.286, 11.675], [4.112, 3.984, 8.645], [5.928, 7.349, 8.593], [10.37, 1.303, 6.245], [6.297, 5.109, 10.286], [9.783, 9.136, 11.791], [1.483, 3.366, 7.937], [7.092, 0.186, 12.611], [3.182, 9.814, 10.896], [0.329, 2.976, 12.467], [4.155, 4.212, 11.337], [8.346, 4.826, 5.466], [0.443, 1.399, 14.626], [3.469, 6.061, 22.675], [10.467, 0.81, 22.672], [8.721, 2.26, 20.888], [6.967, 8.588, 22.485], [8.788, 2.664, 16.754], [5.425, 4.651, 20.317], [3.407, 8.879, 20.358], [5.239, 7.393, 20.784], [1.616, 2.564, 17.22], [1.733, 2.225, 20.702], [10.468, 4.587, 24.061], [1.715, 10.048, 20.576], [8.716, 3.293, 24.432], [0.119, 4.929, 18.754], [1.718, 1.924, 22.955], [1.668, 9.549, 15.309], [5.217, 8.546, 24.441], [3.469, 4.585, 24.058], [6.716, 2.148, 18.794], [5.22, 1.922, 22.955], [3.534, 7.5, 18.802], [1.744, 7.49, 20.746], [3.67, 2.356, 18.825], [3.466, 3.334, 22.472], [5.157, 6.147, 19.005], [0.247, 10.243, 18.573], [1.722, 5.733, 24.492], [3.468, 0.807, 22.669], [8.718, 7.179, 22.972], [1.717, 3.293, 24.426], [5.183, 2.171, 20.897], [8.878, 6.264, 18.85], [8.718, 10.99, 24.489], [10.469, 6.063, 22.68], [6.978, 8.671, 20.362], [10.467, 9.842, 24.068], [1.702, 1.079, 18.956], [3.424, 4.977, 18.872], [5.218, 3.292, 24.427], [10.46, 3.338, 22.474], [10.432, 3.727, 17.056], [5.218, 5.732, 24.491], [10.493, 8.939, 20.265], [10.459, 8.59, 22.486], [8.715, 8.547, 24.447], [8.494, 4.669, 20.038], [6.967, 3.336, 22.472], [10.503, 7.493, 18.791], [8.717, 1.926, 22.958], [7.025, 3.319, 20.401], [5.22, 7.174, 22.969], [6.969, 4.585, 24.06], [7.004, 7.188, 18.799], [5.201, 9.946, 20.707], [6.506, 9.938, 18.574], [5.13, 0.9, 19.31], [3.468, 9.841, 24.064], [6.97, 6.061, 22.677], [1.719, 10.988, 24.486], [10.409, 3.585, 20.39], [5.217, 10.988, 24.487], [1.715, 8.546, 24.439], [8.72, 5.734, 24.493], [3.459, 3.626, 20.406], [1.763, 6.216, 19.03], [6.968, 9.84, 24.067], [8.777, 5.39, 17.034], [1.718, 7.176, 22.969], [6.969, 0.808, 22.672], [3.466, 8.586, 22.484], [8.715, 7.396, 20.788], [8.67, 2.625, 13.955], [8.648, 0.727, 18.207], [0.187, 3.976, 15.026], [1.95, 5.807, 16.887], [2.504, 7.392, 15.102], [10.355, 2.352, 18.851], [6.137, 8.619, 14.083], [7.59, 7.377, 12.756], [5.364, 2.566, 15.449], [7.218, 4.135, 15.891], [4.732, 7.729, 15.738], [7.393, 9.73, 15.687], [3.458, 3.854, 16.795], [5.49, 8.86, 17.194], [8.129, 0.85, 14.809], [7.81, 9.367, 10.773], [1.704, 4.757, 20.6], [3.446, 10.331, 18.759], [8.638, 9.857, 20.188]]}, "run_times": ["melt and quench of 2 cells with the learned potential PET-MAD, 64 runs (163 atoms): 2,840 to 6,545 s each on 4 vCPUs (AMD EPYC, Intel Xeon).", "r²SCAN relaxation, 112 runs (163 atoms): 130 to 1,193 s each on 16 vCPUs (AMD EPYC, Intel Xeon).", "HSE06 single point, 4 runs (163 atoms): 837 to 1,008 s each on 16 vCPUs (Intel Xeon)."]}